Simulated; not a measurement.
{"formula": "Li4PbFeO6", "space_group": "C2", "property": "orbital make-up of the electronic states", "method": {"name": "r²SCAN+U (U = 2.5 eV on Fe), with Löwdin's projections of the states", "program": "our DFT code", "known_error": "In our tests on eleven compounds of Cr to Ni, VASP's U, which acts on other orbitals than our DFT code's, gave the d states 1 to 9 points more of the valence edge, in one made the lowest empty state another band's, and moved the d states' centre up by up to 0.4 eV and the anion's p down by up to 0.6 in the five where those were compared, while another choice of orbitals often changes a share by 10 to 60% of itself."}, "notes": ["Our DFT code projects the states on free atoms' orbitals, made orthogonal by Löwdin's method, and our own script averages over energy, so counts and shares are approximate.", "A shell's centre is the mean energy of the middle 80% of its filled states, over all its element's atoms, and its marks are the means around their 10% and 90% points. Its count includes its share of the bonds, so a formally empty shell has one too.", "What a shell has below the lowest energy that is counted, as in the 2s bands of N, O and F, is left out, so its count can be short.", "Energies are from the valence-band top, and states are counted down to −12 eV, or −17 for Pb 6s. A shell may have gaps between its marks, so its centre is a mean and needn't be a level. Weight in a distant band can pull a mark far out, and the centre too.", "The U lowers the filled states of the shell that it acts on and raises the empty ones, so these figures depend on its size.", "The shares of the highest filled and the lowest empty state are means over any states that are degenerate with them. Those within 0.3 eV can differ, since a flatter band nearby can outweigh that state.", "The rest of the states lies in shells that aren't named, such as most elements' outer s, or in no orbital, as between the atoms. Most metals' empty p shells aren't projected on, so their neighbours' counts and shares take in part of that weight.", "These states are calculated without spin–orbit coupling, which would split Pb 6p.", "The remaining notes are on the crystal's structure and ground state.", "In our tests on oxides, the gap in r²SCAN with a U missed measured ones by 0.5 eV on average, and was about as often too wide as too narrow.", "r²SCAN+U can choose the wrong magnetic order, or give one to a crystal that really has none."], "caution": "The crystal's structure or ground state is in some doubt; see the notes after the results.", "structure": {"cell": {"a": 5.163, "b": 9.346, "c": 5.09, "beta": 107.3}, "sites": [["Li", "2a", 0, 0, 0], ["Li", "2a", 0, 0.3071, 0], ["Li", "2a", 0, 0.6244, 0], ["Li", "2b", 0, 0.1505, 0.5], ["Pb", "2b", 0, 0.8136, 0.5], ["Fe", "2b", 0, 0.4878, 0.5], ["O", "4c", 0.2256, 0.4878, 0.2786], ["O", "4c", 0.2336, 0.3407, 0.743], ["O", "4c", 0.2338, 0.6439, 0.7443]], "relaxed_in": "r²SCAN+U (U = 2.5 eV on Fe)", "starting_structure": "a calculated one from the Open Quantum Materials Database"}, "values": {"filled_shells": {"Pb 6s": {"electrons_per_atom": 0.9, "centre_eV": -7.43, "lower_mark_eV": -7.9, "upper_mark_eV": -5.7}, "Pb 6p": {"electrons_per_atom": 0.9, "centre_eV": -3.97, "lower_mark_eV": -5.4, "upper_mark_eV": -2.2}, "Fe 3d": {"electrons_per_atom": 5.6, "centre_eV": -5.8, "lower_mark_eV": -7.3, "upper_mark_eV": -2.5}, "O 2p": {"electrons_per_atom": 5.1, "centre_eV": -2.53, "lower_mark_eV": -5.0, "upper_mark_eV": -1.0}}, "shares_within_0.3_eV_of_the_valence_band_top_percent": {"O 2p": 79, "Fe 3d": 17, "Pb 6p": 1, "the rest": 3}, "shares_within_0.3_eV_of_the_conduction_band_bottom_percent": {"O 2p": 67, "Fe 3d": 27, "Pb 6p": 1, "the rest": 5}, "shares_of_the_highest_filled_state_percent": {"O 2p": 81, "Fe 3d": 17, "the rest": 2}, "shares_of_the_lowest_empty_state_percent": {"O 2p": 63, "Fe 3d": 28, "Pb 6p": 2, "the rest": 7}}, "ground_state": {"method": "r²SCAN+U", "program": "our DFT code", "energy_above_hull_meV_per_atom": 36, "magnetic_order": "antiferromagnetic"}, "notes_on_the_results": {"notes": ["The remaining notes are on the crystal's structure and ground state.", "The electrons with a U may settle in several states, and this is the lowest that a search found in this cell."]}, "run_times": {"this_property": ["Our DFT code, r²SCAN+U single point with density of states (24 atoms, 144 k-points, 924-point k-mesh for the density of states, spin-polarised): 4.0 min on 16 vCPUs (Intel Xeon)."]}}